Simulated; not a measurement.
{"formula": "CaTi8S16", "space_group": "P-3m1", "property": "relaxed structure and formation energy", "method": {"name": "r²SCAN+rVV10", "program": "dft", "known_error": "On layered crystals in our tests, it missed measured formation enthalpies by 0.08 eV per atom and volumes by 1.9% on average. Its competing phases and elements may have used any of our builds. Put on one zero, their energies agreed within 0.13 meV per atom in nine of ten, but about one magnetic run in fifty ended in another state."}, "notes": ["A learned potential took the relaxation's first steps, and DFT finished it. No distortion of lower symmetry was looked for, except any that an order of spins or orbitals brings, so the crystal may be unstable against one.", "The hull is built from a list of measured and predicted phases of these elements, in the same method. Most of those were relaxed by a learned potential and then loosely by DFT, which in a few left the potential's cell as it was.", "In our tests the cohesive energies of 22 transition metals missed by 0.4 eV per atom on average, and a compound carries its elements' errors in proportion.", "The states at the Fermi level are averaged over about 0.1 eV.", "A label such as Ti1 counts that element's sites, in the structure's order.", "Our list of phases has no other structure of this formula, so none was compared."], "values": {"formation_energy_eV_per_atom": -1.624, "energy_above_hull_meV_per_atom": 0, "cohesive_energy_eV_per_atom": 5.26, "band_gap_eV": 0.0, "states_at_fermi_level_per_eV_per_atom": 0.43, "unenhanced_sommerfeld_coefficient_mJ_per_K2_per_mol_of_atoms": 1.01, "density_g_per_cm3": 3.08, "volume_Å3_per_atom": 20.21, "magnetic_order": "none", "dimensions_of_bonding": 2, "is_polar": false, "nearest_neighbours_Å": {"Ti–S": 2.39, "Ca–S": 2.79}, "neighbours": {"Ca": "6 S at 2.79 Å [CaS₆ octahedron, angles 76 to 104°]", "Ti1 and Ti2": "6 S at 2.39 to 2.48 Å [TiS₆ octahedron]", "S1, S2 and S4": "3 Ti at 2.39 to 2.43 Å", "S3": "3 Ti (2 at 2.45 and 1 at 2.48 Å) and 1 Ca at 2.79 Å"}, "shortest_distances_of_other_pairs_Å": {"Ti–Ti": 3.37, "Ca–Ti": 3.47}, "lowest_mixture_of_other_formulas": [{"formula": "Ti13S24", "space_group": "P-1", "share_of_atoms": 0.74, "formation_energy_eV_per_atom": -1.558, "structure_is_from": "the Materials Project"}, {"formula": "TiS2", "space_group": "P-3m1", "share_of_atoms": 0.18, "formation_energy_eV_per_atom": -1.515, "structure_is_from": "the Materials Project"}, {"formula": "CaS", "space_group": "Fm-3m", "share_of_atoms": 0.08, "formation_energy_eV_per_atom": -2.485, "structure_is_from": "the Materials Project"}], "energy_above_that_mixture_meV_per_atom": 0}, "structure": {"cell": {"a": 6.824, "c": 12.525}, "sites": [["Ca", "1a", 0, 0, 0], ["Ti", "2c", 0, 0, 0.2772], ["Ti", "6i", 0.4978, 0.5022, 0.2719], ["S", "2d", "1/3", "2/3", 0.1562], ["S", "2d", "1/3", "2/3", 0.619], ["S", "6i", 0.167, 0.833, 0.843], ["S", "6i", 0.1673, 0.8327, 0.3846]], "relaxed_in": "r²SCAN+rVV10", "before_relaxation": {"source": "a calculated one from the Materials Project", "space_group": "P-3m1", "cell": {"a": 6.849, "c": 12.787}, "sites": [["Ca", "1a", 0, 0, 0], ["Ti", "2c", 0, 0, 0.2749], ["Ti", "6i", 0.4979, 0.5021, 0.2701], ["S", "2d", "1/3", "2/3", 0.1573], ["S", "2d", "1/3", "2/3", 0.6234], ["S", "6i", 0.1665, 0.8335, 0.8425], ["S", "6i", 0.1673, 0.8327, 0.3802]]}}, "notes_on_the_results": {"notes": ["Through its 6 S, Ca shares faces with 2 Ti, and corners with 12 Ti. Through its 6 S, Ti1 shares a face with 1 Ca, and edges with 6 Ti. Through its 6 S, Ti2 shares edges with 6 Ti, and corners with 2 Ca.", "The strongest bonds, judged by their lengths, form layers, and the shortest contact between those is S–S at 3.50 Å.", "The formation energy is relative to fcc Ca, ω-Ti (lower in r²SCAN+rVV10 than its usual form) and orthorhombic S₈.", "No lower state came from starting with parallel or opposed spins."]}, "run_times": {"relaxation_and_ground_state": ["The learned potential PET-MAD, first guess at the structure, which DFT may not use (25 atoms): 10 s on 4 vCPUs (AMD EPYC).", "r²SCAN+rVV10 single point, 13 runs: from 8 s (25 atoms, 75 k-points, light settings) to 90 s (25 atoms, 75 k-points, spin-polarised, light settings) on 4 vCPUs, summing to 8.1 min.", "r²SCAN+rVV10 relaxation (25 atoms, 108 k-points, 7 steps): 62 s on 4 vCPUs (Intel Xeon 6975P-C).", "r²SCAN+rVV10 relaxation (25 atoms, 243 k-points, 2 steps): 12 s on 16 vCPUs (AMD EPYC).", "r²SCAN+rVV10 single point (25 atoms, 75 k-points, spin-polarised, light settings): 8 s on 16 vCPUs (AMD EPYC).", "r²SCAN+rVV10 single point with band energies (25 atoms, 144 k-points, bands at 68 k-points): 22 s on 16 vCPUs (AMD EPYC).", "Together these used 49 vCPU-minutes."]}}